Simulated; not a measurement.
{"formula": "ScZr2NiCu2In3", "space_group": "Amm2", "property": "relaxed structure and formation energy", "method": {"name": "r²SCAN", "program": "dft", "known_error": "On alloys and other crystals with few anions or none in our tests, it missed measured formation enthalpies by 0.05 eV per atom and volumes by 1.5% on average. Its competing phases and elements may have used any of our builds. Put on one zero, their energies agreed within 0.13 meV per atom in nine of ten, but about one magnetic run in fifty ended in another state."}, "notes": ["A learned potential took the relaxation's first steps, and DFT finished it. No distortion of lower symmetry was looked for, except any that an order of spins or orbitals brings, so the crystal may be unstable against one.", "The hull is built from a list of measured and predicted phases of these elements, in the same method. Most of those were relaxed by a learned potential and then loosely by DFT, which in a few left the potential's cell as it was.", "In our tests the cohesive energies of 22 transition metals missed by 0.4 eV per atom on average, and a compound carries its elements' errors in proportion.", "The states at the Fermi level are averaged over about 0.1 eV.", "A label such as In1 counts that element's sites, in the structure's order.", "Our list of phases has no other structure of this formula, so none was compared."], "caution": "Some of these results are doubtful; see the notes after them.", "structure": {"cell": {"a": 3.57, "b": 12.537, "c": 7.284}, "sites": [["Sc", "2a", 0, 0, 0], ["Zr", "4d", 0, 0.199, 0.4038], ["Ni", "2a", 0, 0, 0.5973], ["Cu", "4e", 0.5, 0.1665, 0.1005], ["In", "2b", 0.5, 0, 0.3371], ["In", "4e", 0.5, 0.1311, 0.7329]], "relaxed_in": "r²SCAN", "before_relaxation": {"source": "a calculated one from the Open Quantum Materials Database", "space_group": "Amm2", "cell": {"a": 3.573, "b": 12.63, "c": 7.342}, "sites": [["Sc", "2a", 0, 0, 0], ["Zr", "4d", 0, 0.199, 0.4035], ["Ni", "2a", 0, 0, 0.5983], ["Cu", "4e", 0.5, 0.1662, 0.1003], ["In", "2b", 0.5, 0, 0.3369], ["In", "4e", 0.5, 0.1316, 0.7328]]}}, "values": {"formation_energy_eV_per_atom": -0.411, "energy_above_hull_meV_per_atom": 20, "cohesive_energy_eV_per_atom": 4.3, "band_gap_eV": 0.0, "states_at_fermi_level_per_eV_per_atom": 0.47, "unenhanced_sommerfeld_coefficient_mJ_per_K2_per_mol_of_atoms": 1.12, "density_g_per_cm3": 7.72, "volume_Å3_per_atom": 18.11, "magnetic_order": "ferromagnetic", "kind_of_order_is_decided_in_this_method": false, "net_moment_μB_per_formula_unit": 0.4, "dimensions_of_bonding": 3, "is_polar": true, "nearest_neighbours_Å": {"Ni–In": 2.6, "Cu–In": 2.71, "Sc–Cu": 2.84, "Zr–Cu": 2.84}, "neighbours": {"Sc": "4 Cu at 2.84 Å, 1 Ni at 2.93 Å, 6 In (2 at 3.04 and 4 at 3.11 Å) and 2 Sc at 3.57 Å", "Zr": "4 Cu (2 at 2.84 and 2 at 2.87 Å), 1 Ni at 2.87 Å, 6 In (2 at 3.05 and 4 at 3.11 Å) and 2 Zr at 3.57 Å", "Ni": "6 In (2 at 2.60 and 4 at 2.62 Å), 2 Zr at 2.87 Å and 1 Sc at 2.93 Å", "Cu": "3 In at 2.71 Å, 2 Sc at 2.84 Å and 4 Zr (2 at 2.84 and 2 at 2.87 Å)", "In1": "2 Ni at 2.60 Å, 2 Cu at 2.71 Å, 2 Sc at 3.04 Å and 4 Zr at 3.11 Å", "In2": "2 Ni at 2.62 Å, 2 Cu at 2.71 Å, 4 Zr (2 at 3.05 and 2 at 3.11 Å) and 2 Sc at 3.11 Å"}, "shortest_distances_of_other_pairs_Å": {"In–In": 3.29, "Ni–Ni": 3.57, "Cu–Cu": 3.57, "Sc–Zr": 3.84}, "lowest_mixture_of_other_formulas": [{"formula": "Zr2In3", "space_group": "P4/m", "share_of_atoms": 0.278, "formation_energy_eV_per_atom": -0.42, "structure_is_from": "Alexandria"}, {"formula": "Zr2Ni2In", "space_group": "P4/mbm", "share_of_atoms": 0.278, "formation_energy_eV_per_atom": -0.546, "structure_is_from": "the Materials Project"}, {"formula": "ScCuIn", "space_group": "P-62m", "share_of_atoms": 0.222, "formation_energy_eV_per_atom": -0.431, "structure_is_by_analogy": true}, {"formula": "ScCu4In", "space_group": "F-43m", "share_of_atoms": 0.222, "formation_energy_eV_per_atom": -0.3, "structure_is_from": "the Materials Project"}], "energy_above_that_mixture_meV_per_atom": 20}, "notes_on_the_results": {"notes": ["The formation energy is relative to hcp Sc (ferromagnetic in r²SCAN, unlike the real metal; the moments lower that metal by about 40 meV per Sc atom), ω-Zr (lower in r²SCAN than its usual form), ferromagnetic fcc Ni, fcc Cu and tetragonal In.", "The magnetic order is undecided, since the lowest states are too close to rank with confidence. DFT often gives a metal weak moments that the real one lacks, so this one's may not be real."]}, "run_times": {"relaxation_and_ground_state": ["The learned potential PET-OMat, first guess at the structure, which DFT may not use (9 atoms): 10 s on 4 vCPUs (AMD EPYC).", "r²SCAN single point, 7 runs (9 atoms): from 13 s (224 k-points, light settings) to 32 s (540 k-points) on 4 vCPUs (AMD EPYC), summing to 2.7 min.", "r²SCAN single point, 7 runs (spin-polarised): from 14 s (9 atoms, 224 k-points, light settings) to 59 s (18 atoms, 5×5×5 k-mesh, light settings) on 16 vCPUs (AMD EPYC), summing to 4.1 min.", "r²SCAN relaxation (9 atoms, 210 k-points, 6 steps): 16 s on 16 vCPUs (AMD EPYC).", "r²SCAN single point with band energies (9 atoms, 540 k-points, bands at 246 k-points, spin-polarised): 47 s on 16 vCPUs (AMD EPYC).", "Together these used 94 vCPU-minutes."]}}